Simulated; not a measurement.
{"formula": "C6H2N6O2", "space_group": "P2_1/c", "property": "effective masses", "method": {"name": "r²SCAN+rVV10 without spin–orbit coupling or phonons, as the bare bands' conductivity masses, averaged over each edge's carriers at 300 K", "program": "The DFT code and BoltzTraP2 26.3.1"}, "notes": ["A carrier's mass is the harmonic mean over directions.", "The distance to the next band is the least at one k-point, among the states within 0.1 eV of the edge.", "Values are capped at 50 mₑ. A heavier mass is only rough, and the interpolation's noise can make it far too light.", "Coordinates of k are in the reciprocal axes of the conventional cell.", "The remaining notes are on the crystal's structure and ground state.", "In a crystal of molecules, the gap in r²SCAN+rVV10 was typically 35 to 45% narrower than by G₀W₀ in our tests."], "caution": "Some of these results are doubtful; see the notes after them.", "structure": {"cell": {"a": 6.461, "b": 5.569, "c": 9.142, "beta": 99.8}, "sites": [["C", "4e", 0.0697, 0.1832, 0.1259], ["C", "4e", 0.1331, 0.6908, 0.475], ["C", "4e", 0.1955, 0.5197, 0.587], ["H", "4e", 0.4275, 0.1411, 0.3825], ["O", "4e", 0.1289, 0.1788, 0.728], ["N", "4e", 0.2894, 0.6515, 0.9776], ["N", "4e", 0.3887, 0.5738, 0.6555], ["N", "4e", 0.4346, 0.7323, 0.086]], "relaxed_in": "r²SCAN+rVV10", "starting_structure": "a measured one from the Crystallography Open Database"}, "values": {"electron_mass_mₑ": 21, "electron_masses_by_direction_mₑ": {"along b": 9.0, "at 4° from the normal to the bc plane": 40, "at 4° from c": "over 50"}, "electron_density_of_states_mass_mₑ": 23, "effective_density_of_conduction_states_at_300_K_per_cm3": 2.7e+21, "conduction_bottom_at": "near k = (0.34, 0.42, 0.18)", "distance_to_the_next_conduction_band_eV": 0.0, "hole_mass_mₑ": 7.2, "hole_masses_by_direction_mₑ": {"at 24° from [101]": 3.1, "along b": 17, "at 4° from [10−1]": 28}, "hole_density_of_states_mass_mₑ": 13, "effective_density_of_valence_states_at_300_K_per_cm3": 1.2e+21, "valence_top_at": "near k = (0.11, 0, −0.32)", "distance_to_the_next_valence_band_eV": 0.0}, "ground_state": {"method": "r²SCAN+rVV10", "program": "dft", "energy_above_hull_meV_per_atom": 353, "magnetic_order": "none"}, "notes_on_the_results": {"notes": ["Electrons, whose edge lies at a point near k = (0.34, 0.42, 0.18): 8.99 mₑ along b, 40.4 at 4° from the normal to the bc plane and 120 at 4° from c, with a harmonic mean of 20.8. Their density-of-states mass, with all bands and valleys, is 22.9 mₑ. At the edge's own wavevector, the next band lies 0.02 eV higher. Among the states within 0.1 eV of the edge, that vertical distance falls to zero.", "HSE06 puts the valence top near k = (0, 0, 0.33), so the holes' masses may differ from these."], "on_the_method": {"known_error": "We have no test on crystals of molecules or on bands as narrow as its electrons' and holes', whose masses depend strongly on the functional, and whose real carriers often hop as small polarons."}}, "run_times": {"this_property": ["r²SCAN+rVV10 single point with band energies, 7 runs (32 atoms, 36 k-points): from 5 s (bands at 2 k-points) to 20 s (bands at 320 k-points) on 16 vCPUs (AMD EPYC), summing to 91 s.", "BoltzTraP2, band interpolation and Boltzmann transport (32 atoms, 8 bands, 592 irreducible k-points): 27 s on 4 vCPUs (AMD EPYC).", "Together these used 26 vCPU-minutes."]}}